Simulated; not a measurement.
{"formula": "Mn3O4", "space_group": "I4_1/amd", "property": "relaxed structure and ground state", "method": {"name": "RPBE", "program": "dft", "in_general": "The crystal is relaxed with density functional theory in a plane-wave PAW code, using RPBE, a GGA functional, with spin. DFT starts from a learned potential's guess (PET-MAD or PET-OMat) where that lies near the starting structure, and from the starting structure too where the guess goes far. A few collinear magnetic orders are tried wherever a moment survives, and the relaxation keeps the starting symmetry unless such an order lowers it. All this is at 0 K, for perfectly ordered crystals, without zero-point energy, spin–orbit coupling, a Hubbard U or long-range dispersion forces."}, "structure": {"origin_choice": 2, "cell": {"a": 5.799, "c": 9.844}, "sites": [["Mn", "4a", 0, 0.75, 0.125], ["Mn", "8d", 0, 0, 0.5], ["O", "16h", 0, 0.0269, 0.2535]], "relaxed_in": "RPBE", "starting_structure": "a measured one from the Crystallography Open Database", "before_relaxation": {"space_group": "I4_1/amd", "origin_choice": 2, "cell": {"a": 5.769, "c": 9.46}, "sites": [["Mn", "4a", 0, 0.75, 0.125], ["Mn", "8d", 0, 0, 0.5], ["O", "16h", 0, 0.0277, 0.2592]]}}, "values": {"volume_Å3_per_atom": 11.82, "density_g_per_cm3": 4.59, "formation_energy_eV_per_atom": -1.555, "band_gap_eV": 1.02, "least_direct_gap_eV": 1.04, "magnetic_order": "antiferromagnetic", "net_spin_moment_μB_per_formula_unit": 0.0, "largest_atomic_spin_moment_μB": 3.84}, "measured": ["Measured at 295 K: a = 5.769 Å and c = 9.460 Å (Baron et al., American Mineralogist 83, 786, 1998; COD 9001963). The relaxed volume is 5.1% larger. In the measured cell, the relaxed fractional coordinates put every atom within 0.06 Å of its measured place."], "notes_on_the_results": {"notes": ["Relaxed Mn₃O₄: space group I4_1/amd, 14 atoms in the primitive cell, 11.82 Å³ per atom, 4.59 g/cm³", "Neighbours: Mn1 has 4 O at 2.04 Å [MnO₄ tetrahedron, angles 104 to 113°]. Mn2 has 6 O (4 at 1.94 and 2 at 2.43 Å) [MnO₆ octahedron, uneven bonds, angles 83 to 97°]. O has 4 Mn (2 at 1.94, 1 at 2.04 and 1 at 2.43 Å). The shortest Mn–Mn distance is 2.90 Å.", "Formation energy: −1.555 eV per atom, from α-Mn (space group I-43m, taken as ferrimagnetic, unlike the real metal) and O₂ molecules.", "Magnetism: antiferromagnetic, with no net moment. Spins are opposed in all of the Mn2–Mn2 pairs at 2.90 Å and in half at 3.20 Å. The spins form (110) layers 1.0 Å apart, two up and two down. The moments within atomic spheres, whose radii are about 0.4 of each atom's shortest bond and so grow with it, are Mn1 ±3.84, Mn2 ±3.14, O ±0.04 μB.", "This is the lowest state found from 14 collinear starts. On the structure relaxed from parallel spins, rougher runs with fewer k-points give the states these energies in meV per Mn, by the share of pairs that are opposed: this order (all of Mn2–Mn2 at 2.93 Å, half of Mn1–Mn2 at 3.50 Å and all of Mn1–Mn1 at 3.83 Å), −107; 3/4 of Mn2–Mn2 at 2.93 Å, 5/8 of Mn1–Mn2 at 3.50 Å and 1/4 of Mn1–Mn1 at 3.83 Å, −105; all of Mn2–Mn2 at 2.93 Å, half of Mn1–Mn2 at 3.50 Å and half of Mn1–Mn1 at 3.83 Å, −103; parallel, 0. With each relaxed and with the full k-points, this state lies 117 meV per Mn below parallel spins. The list leaves out further states, from −101 up.", "This order strains the crystal by up to 0.5% and shifts atoms by up to 0.04 Å, which is averaged out in the structure above. Before that averaging, Mn2 has 6 O (4 at 1.92 to 1.96 and 2 at 2.42 to 2.44 Å).", "Band gap (RPBE): 1.02 eV, indirect, from a point near k = (0.31, 0.31, 0) to a point near k = (0.5, 0.5, 0.29). The least direct gap is 1.04 eV, at a point near k = (0.5, 0.5, 0.29). Here k is in the reciprocal axes of the conventional cell."]}, "run_times": {"this_calculation": ["RPBE single point, 19 runs (spin-polarised): from 17 s (14 atoms, 75 k-points) to 1.8 min (28 atoms, 36 k-points, light settings) on 4 vCPUs (Intel Xeon), summing to 14 min.", "RPBE single point, 4 runs (spin-polarised): from 41 s (28 atoms, 64 k-points, light settings) to 96 s (28 atoms, 128 k-points) on 16 vCPUs (Intel Xeon), summing to 4.3 min.", "RPBE relaxation, 6 runs (spin-polarised): from 28 s (14 atoms, 245 k-points, 8 steps) to 5.8 min (28 atoms, 75 k-points, 8 steps) on 16 vCPUs (Intel Xeon), summing to 10 min.", "RPBE single point with band energies, 3 runs (14 atoms, 256 k-points, spin-polarised): from 35 s (bands at 59 k-points) to 61 s (bands at 15 k-points) on 16 vCPUs, summing to 2.3 min.", "Together these used 5.5 vCPU-hours."]}}